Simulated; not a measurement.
{"formula": "LiFePO4", "space_group": "Pnma", "property": "the band gap in LAK, TASK, mTASK or HLE17, semilocal stand-ins for a hybrid", "method": {"name": "a meta-GGA made for gaps, starting from the crystal as relaxed in r²SCAN+U (U = 2.5 eV on Fe)", "program": "VASP 6.6.1", "settings": {"functional": "TASK"}, "run_in": "TASK", "in_general": "Each meta-GGA is self-consistent on the ground state's structure and magnetic order, without spin–orbit coupling. In our tests against measured gaps, mean errors for s–p semiconductors and wide-gap insulators were: TASK +0.1 and −0.5 eV, mTASK +0.4 and +0.5, LAK −0.2 and −2.4, HLE17 −0.3 and −1.7, and r²SCAN −0.6 and −2.5. All were low for oxides with empty d shells, and TASK averaged −0.7 in oxides and fluorides. VASP gives the levels, and our own scripts find the band edges. Any check in GPAW calls Libxc through a wrapper of our own for LAK and HLE17, and makes some of its PAW files afresh."}, "values": {"band_gap_in_TASK_in_eV": 1.44, "excess_of_the_least_direct_gap_over_the_band_gap_in_TASK_in_eV": 0}, "structure": {"cell": {"a": 10.317, "b": 6.009, "c": 4.688}, "sites": [["Li", "4a", 0, 0, 0], ["Fe", "4c", 0.2186, 0.25, 0.4716], ["P", "4c", 0.4063, 0.25, 0.9169], ["O", "4c", 0.044, 0.25, 0.7102], ["O", "4c", 0.4051, 0.25, 0.2419], ["O", "8d", 0.1651, 0.5462, 0.2843]], "relaxed_in": "r²SCAN+U (U = 2.5 eV on Fe)", "starting_structure": "a measured one from the Crystallography Open Database"}, "notes_on_the_results": {"notes": ["Band gap in TASK, by VASP, on the structure and in the magnetic order that r²SCAN+U gave: 1.44 eV, direct, at the zone-boundary point k = (0, 0.5, 0.5). It has no U, but was started by a run in r²SCAN with one, in the ground state's filling of the d orbitals, and kept that filling. Here k is in the reciprocal axes of the conventional cell.", "Band gap in r²SCAN+U itself, by our DFT code in the ground state: 3.43 eV, indirect, from the zone-boundary point k = (0, 0.5, 0.5) to Γ.", "Moments within atomic spheres in TASK: Fe 3.51 μB (r²SCAN+U has 3.46)."]}, "run_times": {"this_calculation": ["VASP, TASK ground state and band-edge search, including its r²SCAN+U start (28 atoms, 36 k-points, spin-polarised): 50 min on 16 vCPUs (AMD EPYC)."]}}